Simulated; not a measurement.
{"formula": "Co5Ni3Al18", "space_group": "Cm", "property": "electric field gradients and quadrupole couplings", "method": {"name": "r²SCAN", "program": "our DFT code", "known_error": "In our tests on 74 crystals, 83 quadrupole couplings of various elements lay typically 10% from the measured ones, and within 25% four times in five, though small ones can be far off."}, "notes": ["The gradients are for atoms at rest. Vzz is the tensor's principal value of largest size. A coupling is the size of eQVzz/h, for the isotope's tabulated quadrupole moment Q (Stone, IAEA, INDC(NDS)-0833, 2021). A site's number counts its element's sites in the structure's order.", "The remaining notes are on the crystal's structure and ground state.", "r²SCAN puts the magnetic metals Cr, Fe and Co too low in energy beside many of their compounds, so one that has been made can seem unstable, most of all where that element is among its competing phases."], "caution": "Some of these results are doubtful; see the notes after them.", "structure": {"cell": {"a": 12.028, "b": 4.031, "c": 15.148, "beta": 105.83}, "sites": [["Co", "2a", 0, 0, 0], ["Co", "2a", 0.0005, 0, 0.5003], ["Co", "2a", 0.1815, 0, 0.4191], ["Co", "2a", 0.7744, 0, 0.2105], ["Co", "2a", 0.7744, 0, 0.7111], ["Ni", "2a", 0.1803, 0, 0.9185], ["Ni", "2a", 0.5932, 0, 0.2919], ["Ni", "2a", 0.5947, 0, 0.793], ["Al", "2a", 0.1893, 0, 0.7609], ["Al", "2a", 0.1912, 0, 0.2644], ["Al", "2a", 0.2048, 0, 0.5826], ["Al", "2a", 0.2056, 0, 0.0844], ["Al", "2a", 0.3833, 0, 0.4846], ["Al", "2a", 0.3826, 0, 0.9888], ["Al", "2a", 0.3921, 0, 0.2227], ["Al", "2a", 0.3924, 0, 0.7211], ["Al", "2a", 0.5669, 0, 0.6276], ["Al", "2a", 0.5692, 0, 0.1277], ["Al", "2a", 0.5857, 0, 0.9499], ["Al", "2a", 0.5925, 0, 0.4522], ["Al", "2a", 0.789, 0, 0.3847], ["Al", "2a", 0.7918, 0, 0.8833], ["Al", "2a", 0.88, 0, 0.6003], ["Al", "2a", 0.8881, 0, 0.1061], ["Al", "2a", 0.9827, 0, 0.8273], ["Al", "2a", 0.9838, 0, 0.3302]], "relaxed_in": "r²SCAN", "starting_structure": "a calculated one from the Materials Project"}, "values": {"sites": {"Co1": {"Vzz_1e21_V_per_m2": -1.7, "asymmetry": 0.98, "isotope": "59Co", "quadrupole_coupling_size_MHz": 17.3, "highest_NQR_line_MHz": 3.32}, "Co2": {"Vzz_1e21_V_per_m2": 1.17, "asymmetry": 0.07, "isotope": "59Co", "quadrupole_coupling_size_MHz": 11.9, "highest_NQR_line_MHz": 2.54}, "Co3": {"Vzz_1e21_V_per_m2": 1.91, "asymmetry": 0.1, "isotope": "59Co", "quadrupole_coupling_size_MHz": 19.4, "highest_NQR_line_MHz": 4.15}, "Co4": {"Vzz_1e21_V_per_m2": 1.64, "asymmetry": 0.87, "isotope": "59Co", "quadrupole_coupling_size_MHz": 16.7, "highest_NQR_line_MHz": 3.28}, "Co5": {"Vzz_1e21_V_per_m2": -1.52, "asymmetry": 0.98, "isotope": "59Co", "quadrupole_coupling_size_MHz": 15.4, "highest_NQR_line_MHz": 2.96}, "Ni1": {"Vzz_1e21_V_per_m2": 1.01, "asymmetry": 0.02, "isotope": "61Ni", "quadrupole_coupling_size_MHz": 3.98, "highest_NQR_line_MHz": 1.99}, "Ni2": {"Vzz_1e21_V_per_m2": -0.76, "asymmetry": 0.74, "isotope": "61Ni", "quadrupole_coupling_size_MHz": 2.97, "highest_NQR_line_MHz": 1.61}, "Ni3": {"Vzz_1e21_V_per_m2": 0.93, "asymmetry": 0.96, "isotope": "61Ni", "quadrupole_coupling_size_MHz": 3.66, "highest_NQR_line_MHz": 2.09}, "Al1": {"Vzz_1e21_V_per_m2": 4.53, "asymmetry": 0.34, "Vzz_axis": "at 60° to its shortest bond (to Ni)", "isotope": "27Al", "quadrupole_coupling_size_MHz": 16.0, "highest_NQR_line_MHz": 4.71}, "Al2": {"Vzz_1e21_V_per_m2": 4.35, "asymmetry": 0.18, "Vzz_axis": "at 65° to its shortest bond (to Co)", "isotope": "27Al", "quadrupole_coupling_size_MHz": 15.4, "highest_NQR_line_MHz": 4.6}, "Al3": {"Vzz_1e21_V_per_m2": -1.81, "asymmetry": 0.81, "Vzz_axis": "at 28° to its shortest bond (to Co)", "isotope": "27Al", "quadrupole_coupling_size_MHz": 6.4, "highest_NQR_line_MHz": 1.75}, "Al4": {"Vzz_1e21_V_per_m2": -1.74, "asymmetry": 0.53, "Vzz_axis": "at 35° to its shortest bond (to Ni)", "isotope": "27Al", "quadrupole_coupling_size_MHz": 6.17, "highest_NQR_line_MHz": 1.76}, "Al5": {"Vzz_1e21_V_per_m2": 4.07, "asymmetry": 0.19, "Vzz_axis": "at 87° to its shortest bond (to Co)", "isotope": "27Al", "quadrupole_coupling_size_MHz": 14.4, "highest_NQR_line_MHz": 4.29}, "Al6": {"Vzz_1e21_V_per_m2": 3.47, "asymmetry": 0.05, "Vzz_axis": "along c", "isotope": "27Al", "quadrupole_coupling_size_MHz": 12.3, "highest_NQR_line_MHz": 3.69}, "Al7": {"Vzz_1e21_V_per_m2": 3.6, "asymmetry": 0.1, "Vzz_axis": "along c", "isotope": "27Al", "quadrupole_coupling_size_MHz": 12.8, "highest_NQR_line_MHz": 3.82}, "Al8": {"Vzz_1e21_V_per_m2": 3.18, "asymmetry": 0.1, "Vzz_axis": "along c", "isotope": "27Al", "quadrupole_coupling_size_MHz": 11.3, "highest_NQR_line_MHz": 3.38}, "Al9": {"Vzz_1e21_V_per_m2": -1.76, "asymmetry": 0.78, "Vzz_axis": "at 30° to its shortest bond (to Ni)", "isotope": "27Al", "quadrupole_coupling_size_MHz": 6.24, "highest_NQR_line_MHz": 1.71}, "Al10": {"Vzz_1e21_V_per_m2": -1.72, "asymmetry": 0.82, "Vzz_axis": "at 33° to its shortest bond (to Ni)", "isotope": "27Al", "quadrupole_coupling_size_MHz": 6.09, "highest_NQR_line_MHz": 1.66}, "Al11": {"Vzz_1e21_V_per_m2": 4.49, "asymmetry": 0.31, "Vzz_axis": "at 61° to its shortest bond (to Ni)", "isotope": "27Al", "quadrupole_coupling_size_MHz": 15.9, "highest_NQR_line_MHz": 4.69}, "Al12": {"Vzz_1e21_V_per_m2": 4.33, "asymmetry": 0.47, "Vzz_axis": "at 81° to its shortest bond (to Co)", "isotope": "27Al", "quadrupole_coupling_size_MHz": 15.4, "highest_NQR_line_MHz": 4.43}, "Al13": {"Vzz_1e21_V_per_m2": 1.38, "asymmetry": 0.82, "Vzz_axis": "at 82° to its shortest bond (to Ni)", "isotope": "27Al", "quadrupole_coupling_size_MHz": 4.9, "highest_NQR_line_MHz": 1.34}, "Al14": {"Vzz_1e21_V_per_m2": -1.7, "asymmetry": 0.17, "Vzz_axis": "along its bonds to Co and Ni", "isotope": "27Al", "quadrupole_coupling_size_MHz": 6.02, "highest_NQR_line_MHz": 1.8}, "Al15": {"Vzz_1e21_V_per_m2": -5.53, "asymmetry": 0.88, "Vzz_axis": "towards a neighbouring Co", "isotope": "27Al", "quadrupole_coupling_size_MHz": 19.6, "highest_NQR_line_MHz": 5.28}, "Al16": {"Vzz_1e21_V_per_m2": -5.47, "asymmetry": 0.93, "Vzz_axis": "towards a neighbouring Co", "isotope": "27Al", "quadrupole_coupling_size_MHz": 19.4, "highest_NQR_line_MHz": 5.19}, "Al17": {"Vzz_1e21_V_per_m2": -1.73, "asymmetry": 0.26, "Vzz_axis": "along its bonds to Co and Ni", "isotope": "27Al", "quadrupole_coupling_size_MHz": 6.15, "highest_NQR_line_MHz": 1.82}, "Al18": {"Vzz_1e21_V_per_m2": -1.84, "asymmetry": 0.0, "Vzz_axis": "towards a neighbouring Co", "isotope": "27Al", "quadrupole_coupling_size_MHz": 6.51, "highest_NQR_line_MHz": 1.95}}}, "ground_state": {"method": "r²SCAN", "program": "our DFT code", "energy_above_hull_meV_per_atom": 7, "magnetic_order": "none"}, "notes_on_the_results": {"notes": ["By Löwdin's projections, Al1's p orbital along the axis of Vzz holds 0.58 electrons, and the two across it 0.84 each on average; Al15's p orbital along the axis of Vzz holds 0.85 electrons, and the two across it 0.59 each on average; Al16's p orbital along the axis of Vzz holds 0.85 electrons, and the two across it 0.60 each on average. These counts move charge from anions to cations, so they compare only between sites with like neighbours, and to about 0.03 electron. In our tests such counts followed large changes of a gradient, but not always those of about 10%.", "The gradient at Ni1, Ni2 and Ni3 is less sure than the known error says. In our repeats of gradients over 0.3 × 10²¹ V/m² that passed our other checks, our DFT code's and VASP's sizes differed by over a quarter at 17 of 48 sites of Ni and 12 of 44 of Ir, against 4% of all others.", "At Co1, Co2, Co3, Co4, Co5, Ni1, Ni2 and Ni3, a coarser mesh of k-points may change the gradient by up to a quarter, or by 0.04 × 10²¹ V/m² where it is small.", "Where the asymmetry is near 1, Vzz's sign and axis say little."]}, "run_times": {"this_property": ["Our DFT code, r²SCAN single point with electric field gradients, 2 runs (26 atoms): 34 s (150 k-points) and 78 s (405 k-points) on 16 vCPUs (AMD EPYC).", "Our DFT code, r²SCAN single point (26 atoms, 288 k-points): 72 s on 16 vCPUs (AMD EPYC).", "Together these used 49 vCPU-minutes."]}}